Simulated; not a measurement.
{"formula": "Cs4TeClF", "space_group": "P2_1/m", "property": "orbital make-up of the electronic states", "method": {"name": "r²SCAN+rVV10, with Löwdin's projections of the states", "program": "our DFT code", "known_error": "In our tests on 61 crystals, our DFT code and VASP agreed within 0.05 eV on a centre and 1 point on a share nine times in ten, but another choice of orbitals often changes a share by 10 to 60% of itself, and typically moves a centre by 0.1 eV, or by 0.3 for an early metal's d and 0.7 for a metal's p."}, "notes": ["Our DFT code projects the states on free atoms' orbitals, made orthogonal by Löwdin's method, and our own script averages over energy, so counts and shares are approximate.", "A shell's centre is the mean energy of the middle 80% of its filled states, over all its element's atoms, and its marks are the means around their 10% and 90% points. Its count includes its share of the bonds, so a formally empty shell has one too.", "What a shell has below the lowest energy that is counted, as in the 2s bands of N, O and F, is left out, so its count can be short.", "Energies are from the valence-band top, and states are counted down to −12 eV, or −17 for Cs 5p and Te 5s. A shell may have gaps between its marks, so its centre is a mean and needn't be a level. Weight in a distant band can pull a mark far out, and the centre too.", "The shares of the highest filled and the lowest empty state are means over any states that are degenerate with them. Those within 0.3 eV can differ, since a flatter band nearby can outweigh that state.", "The empty d shell of Cs isn't projected on, so the other atoms' shares take in part of that weight.", "These states are calculated without spin–orbit coupling, which would split Cs 5p and Te 5p.", "The remaining notes are on the crystal's structure and ground state.", "The gap in r²SCAN+rVV10 is typically 20 to 30% too narrow, by our tests.", "With spin–orbit coupling a gap in r²SCAN+rVV10 is usually too narrow, so it needn't be nearer the real one than the gap without."], "caution": "Some of these results are doubtful; see the notes after them.", "structure": {"cell": {"a": 6.667, "b": 7.996, "c": 10.726, "beta": 100.77}, "sites": [["Cs", "2e", 0.1627, 0.25, 0.0584], ["Cs", "2e", 0.7755, 0.25, 0.6103], ["Cs", "4f", 0.3207, 0.5097, 0.731], ["Te", "2e", 0.2126, 0.25, 0.4117], ["Cl", "2e", 0.6433, 0.25, 0.9712], ["F", "2e", 0.1051, 0.25, 0.8028]], "relaxed_in": "r²SCAN+rVV10", "starting_structure": "a calculated one from the Alexandria database"}, "values": {"filled_shells": {"Cs 5p": {"electrons_per_atom": 5.9, "centre_eV": -8.74, "lower_mark_eV": -9.3, "upper_mark_eV": -8.3}, "Te 5s": {"electrons_per_atom": 1.8, "centre_eV": -8.81, "lower_mark_eV": -9.6, "upper_mark_eV": -8.1}, "Te 5p": {"electrons_per_atom": 5.4, "centre_eV": -0.34, "lower_mark_eV": -0.6, "upper_mark_eV": -0.2}, "Cl 3p": {"electrons_per_atom": 5.8, "centre_eV": -3.11, "lower_mark_eV": -3.3, "upper_mark_eV": -2.9}, "F 2p": {"electrons_per_atom": 5.8, "centre_eV": -3.62, "lower_mark_eV": -4.7, "upper_mark_eV": -3.5}}, "shares_within_0.3_eV_of_the_valence_band_top_percent": {"Te 5p": 91, "the rest": 8}, "shares_within_0.3_eV_of_the_conduction_band_bottom_percent": {"Te 5s": 6, "Te 5p": 2, "Cl 3p": 1, "the rest": 91}, "shares_of_the_highest_filled_state_percent": {"Te 5p": 94, "the rest": 6}, "shares_of_the_lowest_empty_state_percent": {"Te 5s": 8, "the rest": 92}}, "ground_state": {"method": "r²SCAN+rVV10", "program": "our DFT code", "energy_above_hull_meV_per_atom": 90, "magnetic_order": "none"}, "notes_on_the_results": {"notes": ["The highest energy at which Cs 5p holds most of the states is −8.02 eV, and the next band begins 4.25 eV above that.", "The rest of the states lies in shells that aren't named, such as most elements' outer s, or in no orbital, as between the atoms. At the conduction-band bottom it is so large that the named shells are a poor description. Most metals' empty p shells aren't projected on, so their neighbours' counts and shares take in part of that weight."]}, "run_times": {"this_property": ["Our DFT code, r²SCAN+rVV10 single point with density of states (14 atoms, 48 k-points, 378-point k-mesh for the density of states): 49 s on 16 vCPUs (Intel Xeon)."]}}